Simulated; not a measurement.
{"formula": "Gd3CCl3", "space_group": "I4_132", "property": "shifts of the vibrations at Γ with pressure", "method": {"name": "harmonic modes at Γ, from force constants by displacements in r²SCAN, in cells with 2% less and more volume, with the shape and atoms relaxed, in the same magnetic order", "program": "The DFT code, with our own scripts for the modes and their slopes", "known_error": "In our only test on a metal, Sb, the slope was nearly twice the measured one, while in 14 insulators without moments, half of 62 measured slopes, all under 10 cm⁻¹ per GPa, were met within 0.4."}, "notes": ["A Grüneisen parameter is −d ln ν/d ln V, and a slope is that times the frequency over the bulk modulus, both at zero pressure and 0 K.", "In our tests, two codes' Grüneisen parameters differed by up to 0.15 for lines above 170 cm⁻¹, and mostly by up to 0.4 for those from 90 to 150, and none under 90 was compared. For a line near 90 cm⁻¹ that pressure softens fast, they were −5.9 and −4.4.", "In our tests on 20 non-magnetic metals in r²SCAN, 1.5 times the k-points along each axis changed the highest line's Grüneisen parameter by 3% or less in 18, and by 10 and 14% in the other two.", "The magnetic order lowers the symmetry, and so splits some lines. Their means are given.", "The k-points can move a metal's low modes far: in our tests a denser mesh raised one by half in one metal, and made a large imaginary one real in another.", "The remaining notes are on the crystal's structure and ground state.", "Without a U, r²SCAN can turn an insulating oxide or halide with moments into a metal.", "r²SCAN can choose the wrong magnetic order in a metal."], "caution": "Some of these results are doubtful; see the notes after them.", "values": {"highest_mode_slope_cm-1_per_GPa": 7.5, "highest_mode_gruneisen_parameter": 1.02, "least_gruneisen_parameter_of_modes_from_50_cm-1": 0.4, "modes": [{"frequency_cm-1": 68, "symmetry": "A2", "allowed_in": "neither Raman nor infrared", "gruneisen_parameter": 0.4, "slope_cm-1_per_GPa": 0.5, "kinetic_energy_and_motion": "Gd 80%, Cl 19%"}, {"frequency_cm-1": 76, "symmetry": "T1", "allowed_in": "infrared", "gruneisen_parameter": 0.6, "slope_cm-1_per_GPa": 0.8, "kinetic_energy_and_motion": "Gd 74%, Cl 25%"}, {"frequency_cm-1": 81, "symmetry": "E", "allowed_in": "Raman", "gruneisen_parameter": 1.1, "slope_cm-1_per_GPa": 1.7, "kinetic_energy_and_motion": "Gd 85%"}, {"frequency_cm-1": 90, "symmetry": "T1", "allowed_in": "infrared", "gruneisen_parameter": 1.1, "slope_cm-1_per_GPa": 1.9, "kinetic_energy_and_motion": "Gd 92%"}, {"frequency_cm-1": 92, "symmetry": "T2", "allowed_in": "Raman", "gruneisen_parameter": 0.8, "slope_cm-1_per_GPa": 1.4, "kinetic_energy_and_motion": "Gd 84%"}, {"frequency_cm-1": 95, "symmetry": "T1", "allowed_in": "infrared", "gruneisen_parameter": 0.5, "slope_cm-1_per_GPa": 0.8, "kinetic_energy_and_motion": "Gd 78%, Cl 21%"}, {"frequency_cm-1": 102, "symmetry": "E", "allowed_in": "Raman", "gruneisen_parameter": 1.5, "slope_cm-1_per_GPa": 2.9, "kinetic_energy_and_motion": "Gd 90%"}, {"frequency_cm-1": 105, "symmetry": "T2", "allowed_in": "Raman", "gruneisen_parameter": 0.7, "slope_cm-1_per_GPa": 1.3, "kinetic_energy_and_motion": "Gd 84%, Cl 15%"}, {"frequency_cm-1": 110, "symmetry": "T1", "allowed_in": "infrared", "gruneisen_parameter": 1.4, "slope_cm-1_per_GPa": 2.9, "kinetic_energy_and_motion": "Gd 97%"}, {"frequency_cm-1": 117, "symmetry": "A2", "allowed_in": "neither Raman nor infrared", "gruneisen_parameter": 1.0, "slope_cm-1_per_GPa": 2.3, "kinetic_energy_and_motion": "Gd 92%"}, {"frequency_cm-1": 123, "symmetry": "T2", "allowed_in": "Raman", "gruneisen_parameter": 1.3, "slope_cm-1_per_GPa": 3.1, "kinetic_energy_and_motion": "Gd 95%"}, {"frequency_cm-1": 128, "symmetry": "E", "allowed_in": "Raman", "gruneisen_parameter": 0.9, "slope_cm-1_per_GPa": 2.1, "kinetic_energy_and_motion": "Gd 89%"}, {"frequency_cm-1": 136, "symmetry": "T2", "allowed_in": "Raman", "gruneisen_parameter": 1.1, "slope_cm-1_per_GPa": 2.9, "kinetic_energy_and_motion": "Gd 91%"}, {"frequency_cm-1": 157, "symmetry": "T1", "allowed_in": "infrared", "gruneisen_parameter": 1.0, "slope_cm-1_per_GPa": 3.1, "kinetic_energy_and_motion": "Cl 92%"}, {"frequency_cm-1": 158, "symmetry": "A1", "allowed_in": "Raman", "gruneisen_parameter": 1.1, "slope_cm-1_per_GPa": 3.2, "kinetic_energy_and_motion": "Gd 89%"}, {"frequency_cm-1": 166, "symmetry": "E", "allowed_in": "Raman", "gruneisen_parameter": 0.6, "slope_cm-1_per_GPa": 1.9, "kinetic_energy_and_motion": "Cl 98%"}, {"frequency_cm-1": 169, "symmetry": "A2", "allowed_in": "neither Raman nor infrared", "gruneisen_parameter": 1.7, "slope_cm-1_per_GPa": 5.5, "kinetic_energy_and_motion": "Cl 85%, Gd 15%"}, {"frequency_cm-1": 173, "symmetry": "T2", "allowed_in": "Raman", "gruneisen_parameter": 1.2, "slope_cm-1_per_GPa": 3.9, "kinetic_energy_and_motion": "Cl 90%"}, {"frequency_cm-1": 178, "symmetry": "T1", "allowed_in": "infrared", "gruneisen_parameter": 0.97, "slope_cm-1_per_GPa": 3.3, "kinetic_energy_and_motion": "Cl 73%, Gd 27%"}, {"frequency_cm-1": 195, "symmetry": "T1", "allowed_in": "infrared", "gruneisen_parameter": 2.32, "slope_cm-1_per_GPa": 8.6, "kinetic_energy_and_motion": "Cl 91%"}, {"frequency_cm-1": 200, "symmetry": "A2", "allowed_in": "neither Raman nor infrared", "gruneisen_parameter": 1.97, "slope_cm-1_per_GPa": 7.5, "kinetic_energy_and_motion": "Cl 88%"}, {"frequency_cm-1": 201, "symmetry": "T2", "allowed_in": "Raman", "gruneisen_parameter": 0.91, "slope_cm-1_per_GPa": 3.5, "kinetic_energy_and_motion": "Cl 90%"}, {"frequency_cm-1": 202, "symmetry": "E", "allowed_in": "Raman", "gruneisen_parameter": 2.76, "slope_cm-1_per_GPa": 10.6, "kinetic_energy_and_motion": "Cl 87%"}, {"frequency_cm-1": 207, "symmetry": "T1", "allowed_in": "infrared", "gruneisen_parameter": 2.45, "slope_cm-1_per_GPa": 9.7, "kinetic_energy_and_motion": "Cl 89%"}, {"frequency_cm-1": 207, "symmetry": "T2", "allowed_in": "Raman", "gruneisen_parameter": 2.04, "slope_cm-1_per_GPa": 8.0, "kinetic_energy_and_motion": "Cl 92%"}, {"frequency_cm-1": 212, "symmetry": "T1", "allowed_in": "infrared", "gruneisen_parameter": 0.54, "slope_cm-1_per_GPa": 2.2, "kinetic_energy_and_motion": "Cl 77%, Gd 23%"}, {"frequency_cm-1": 217, "symmetry": "E", "allowed_in": "Raman", "gruneisen_parameter": 0.97, "slope_cm-1_per_GPa": 4.0, "kinetic_energy_and_motion": "Cl 80%, Gd 19%"}, {"frequency_cm-1": 223, "symmetry": "T2", "allowed_in": "Raman", "gruneisen_parameter": 0.85, "slope_cm-1_per_GPa": 3.6, "kinetic_energy_and_motion": "Cl 85%"}, {"frequency_cm-1": 226, "symmetry": "A1", "allowed_in": "Raman", "gruneisen_parameter": 0.87, "slope_cm-1_per_GPa": 3.7, "kinetic_energy_and_motion": "Cl 89%"}, {"frequency_cm-1": 351, "symmetry": "E", "allowed_in": "Raman", "gruneisen_parameter": 2.0, "slope_cm-1_per_GPa": 13.4, "kinetic_energy_and_motion": "C 95%; stretches Gd–C"}, {"frequency_cm-1": 363, "symmetry": "T2", "allowed_in": "Raman", "gruneisen_parameter": 1.51, "slope_cm-1_per_GPa": 10.4, "kinetic_energy_and_motion": "C 97%; stretches Gd–C"}, {"frequency_cm-1": 377, "symmetry": "T1", "allowed_in": "infrared", "gruneisen_parameter": 1.36, "slope_cm-1_per_GPa": 9.8, "kinetic_energy_and_motion": "C 97%; stretches Gd–C"}, {"frequency_cm-1": 381, "symmetry": "A2", "allowed_in": "neither Raman nor infrared", "gruneisen_parameter": 1.09, "slope_cm-1_per_GPa": 7.9, "kinetic_energy_and_motion": "C 99%; stretches Gd–C"}, {"frequency_cm-1": 386, "symmetry": "T1", "allowed_in": "infrared", "gruneisen_parameter": 1.02, "slope_cm-1_per_GPa": 7.5, "kinetic_energy_and_motion": "C 98%; stretches Gd–C"}], "bulk_modulus_GPa": 53}, "structure": {"cell": {"a": 10.79}, "sites": [["Gd", "24g", 0.125, 0.1073, 0.3573], ["C", "8a", 0.125, 0.125, 0.125], ["Cl", "24h", 0.125, 0.3823, 0.8677]], "relaxed_in": "r²SCAN", "starting_structure": "a measured one from the Crystallography Open Database"}, "ground_state": {"method": "r²SCAN", "program": "dft", "energy_above_hull_meV_per_atom": 0, "magnetic_order": "ferrimagnetic"}, "notes_on_the_results": {"notes": ["If it's really a metal, free electrons largely hide the infrared lines.", "A separate calculation of its harmonic spectrum, by frozen waves, found no imaginary mode at its own wavevectors.", "The remaining notes are on the crystal's structure and ground state.", "Learned potentials relaxed some other structures of this formula and put them higher, and DFT didn't calculate them, so one may still be lower.", "Its opposed Gd moments are equal, as in an antiferromagnet, and it counts as ferrimagnetic only because the cell that was calculated lacks the symmetry that relates their sites in the structure that is given.", "In its magnetic order, a distortion shifts atoms by up to 0.03 Å, which is averaged out in the structure that is given."]}, "run_times": {"this_property": ["r²SCAN relaxation in a fixed cell, 5 runs (28 atoms, 175 k-points, spin-polarised): from 98 s (1 step) to 5.6 min (6 steps) on 16 vCPUs (AMD EPYC), summing to 20 min.", "r²SCAN finite-difference Γ-point phonons with their ground state, 3 runs (28 atoms, 175 k-points, spin-polarised): 99 min to 2.6 h each on 16 vCPUs (AMD EPYC), summing to 6.6 h.", "Together these used 111 vCPU-hours."]}}